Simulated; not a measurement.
{"conductor": "Ir (fcc)", "grain_boundary": "asymmetric 52.2° boundary (3 -4 0)/(2 -11 10) (Σ75)", "guest": "O", "series": ["One O atom in each repeat of the asymmetric 52.2° boundary (3 -4 0)/(2 -11 10) (Σ75) of Ir (fcc)"], "method_of_the_energies": "Plane-wave PAW DFT in our DFT code, at 0 K, without vibrations or spin–orbit coupling. The periodic cell has 241 atoms, and two boundaries about 16 Å apart, which an inversion makes alike. r²SCAN relaxed its atoms (to 0.015 eV/Å, on a coarser mesh, and without the program's test for saddles) and its third vector. The energies are single points on a mesh of 18 k-points in the whole zone, in a single layer along the normal, with a Gaussian smearing of 0.15 eV extrapolated to none, and with the search for lower electronic states on. Those in PBEsol and RPBE are on r²SCAN's structures, scaled evenly to each method's own bulk volume. The plane waves fade out smoothly around 570 eV in r²SCAN, 510 eV in PBEsol and 510 eV in RPBE. The segregation energy is the cost of moving the guest to the boundary from the perfect crystal, so a negative one favours the boundary. In the perfect crystal the guest has the lowest of 4 forms that r²SCAN relaxed, in holes that a learned potential proposed or in an atom's place. That cell is fixed, and has 144 sites and 70 k-points. Any of the host's atoms that are gained or lost count at the bulk's energy. The clean boundary has the same cutoffs and k-points.", "method_of_the_resistance": "Landauer transmission at zero bias between two semi-infinite perfect crystals, from plane-wave PAW DFT in our DFT code, in r²SCAN, PBEsol, LAK (the meta-GGA of Lebeda, Aschebrock and Kümmel) and PBEsol+SOC (with spin–orbit coupling), all on one structure. The junction's potential comes from a slab of 355 atoms, with about 15 Å or more of each crystal, k-points that span 38 Å or more, a Gaussian smearing of 0.1 eV and no search for lower electronic states. Each crystal's potential comes from a bulk run of its own. The plane waves fade out smoothly around 570 eV in r²SCAN, 510 eV in PBEsol, 570 eV in LAK and 510 eV in PBEsol+SOC. The conductance per area, G, is averaged over the electrons' energies at 300 K, with the atoms at rest, and is summed over 42 inequivalent k-points in r²SCAN, on a fixed mesh of 10×8. With G₁ and G₂ the perfect crystals' ballistic conductances, the specific resistance is 1/G − (1/G₁ + 1/G₂)/2, a formula that takes the arriving electrons' directions to be randomised. 1 fΩ m² is 10⁻¹⁵ Ω m². The junction is one boundary of the periodic cell, cut midway to the next on each side, and not relaxed again. The program's second, refined self-consistent run was left out.", "structure_found_by": "The clean boundary is the lowest that r²SCAN relaxed after a search on learned potentials. The learned potential PET-MAD relaxed one O atom in each of 183 of the boundary's holes, which gave 132 unlike sites that lie within 4 Å of its plane and beside a disturbed atom. This series takes that potential's three lowest, and others spread evenly over its ranks. This one was number 94 from the lowest, and r²SCAN relaxed it, with no annealing. The guests repeat with the cell.", "tests": "For three lone O and C atoms at such boundaries in Ru and Cu, finer meshes at the boundary changed the segregation energy by at most 0.025 eV (2.5%). A finer sum over k-points, with 15 Å of each crystal in place of 11, changed the added resistance by at most 3% of itself. Thicker grains weren't tested with a guest. Without one, grains about 1.7 times as thick changed the resistance by 7% in MoSi2, by 4% in Cu and by under 2% in seven other conductors. On 15 ordered grain boundaries in 11 conductors, 25 Å of each crystal in the slab changed the resistance by at most 0.5%. As a second code, SIESTA with TBtrans repeated 21 of our smaller general boundaries and faults in PBEsol, on the same structures and by the same formula. Of those, 9 had guests, and all were drawn at random. Our DFT code's whole resistance differed from SIESTA's by a median 0.9%, and by at most 19%.", "lab_check": "We found no usable measurement of what a known amount of an impurity adds to a boundary's resistance. On elemental metals' clean boundaries this method missed its lab check, as in earlier studies, since real polycrystals resisted up to several times as much. These energies haven't been compared with measurements.", "geometry": {"chosen": "At random, from the boundaries with unlike planes on the two sides that fit a small periodic cell, are turned by over 15° and lie over 10° from a symmetric one, leaving out those near Σ3 to Σ11. It stands for a general boundary, but isn't a draw from a real film's.", "lower grain": {"plane": "(3 -4 0)", "along_x": "[4 3 1]"}, "upper grain": {"plane": "(2 -11 10)", "along_x": "[5 0 -1]"}, "disorientation_deg": 52.2, "that_smallest_equivalent_rotation's_axis_from_the_boundary's_normal_deg": 90, "sigma": 75, "largest_strain_of_either_grain_in_the_plane_percent": 0.0, "r²SCAN_lattice_constants_A": [3.845, 3.845, 3.845]}, "doubts": ["Some of these results are doubtful; see the notes after them."], "guests_per_nm2": 0.9, "segregation_energy_eV": {"r²SCAN": -0.85, "PBEsol": -0.93, "RPBE": -0.74}, "resistance": {"r²SCAN": {"specific_resistance_fOhm_m2": 0.642, "conductance_per_fOhm_m2": 0.8801, "perfect_crystal's_ballistic_conductance_per_fOhm_m2": {"lower grain": 2.04, "upper grain": 2.01}, "percent_of_channels_reflected": {"lower grain": 56.9, "upper grain": 56.2}, "percent_that_must_reflect_for_want_of_a_channel_at_the_same_wavevector_of_this_cell": {"lower grain": 4.0, "upper grain": 3.0}, "change_in_the_resistance_on_every_other_k_point_percent": -0.2}, "PBEsol": {"specific_resistance_fOhm_m2": 0.622, "conductance_per_fOhm_m2": 0.9003, "perfect_crystal's_ballistic_conductance_per_fOhm_m2": {"lower grain": 2.06, "upper grain": 2.03}, "percent_of_channels_reflected": {"lower grain": 56.3, "upper grain": 55.6}, "percent_that_must_reflect_for_want_of_a_channel_at_the_same_wavevector_of_this_cell": {"lower grain": 4.0, "upper grain": 3.0}, "change_in_the_resistance_on_every_other_k_point_percent": 0.1}, "LAK": {"specific_resistance_fOhm_m2": 0.679, "conductance_per_fOhm_m2": 0.8462, "perfect_crystal's_ballistic_conductance_per_fOhm_m2": {"lower grain": 2.01, "upper grain": 1.97}, "percent_of_channels_reflected": {"lower grain": 57.8, "upper grain": 57.1}, "percent_that_must_reflect_for_want_of_a_channel_at_the_same_wavevector_of_this_cell": {"lower grain": 4.0, "upper grain": 3.0}, "change_in_the_resistance_on_every_other_k_point_percent": -0.3}, "PBEsol+SOC": {"specific_resistance_fOhm_m2": 0.662, "conductance_per_fOhm_m2": 0.8479, "perfect_crystal's_ballistic_conductance_per_fOhm_m2": {"lower grain": 1.95, "upper grain": 1.92}, "percent_of_channels_reflected": {"lower grain": 56.4, "upper grain": 55.9}, "percent_that_must_reflect_for_want_of_a_channel_at_the_same_wavevector_of_this_cell": {"lower grain": 4.0, "upper grain": 3.0}, "change_in_the_resistance_on_every_other_k_point_percent": 0.2}}, "its_range_across_methods_as_percent_of_their_mean": 8.8, "resistivity_that_one_such_boundary_across_a_line_every_10_nm_would_add_uOhm_cm": {"r²SCAN": 6.42, "PBEsol": 6.22, "LAK": 6.79, "PBEsol+SOC": 6.62}, "the_clean_boundary": {"r²SCAN_energy_J_m2": 1.83, "specific_resistance_fOhm_m2": {"r²SCAN": 0.587, "PBEsol": 0.573, "LAK": 0.616, "PBEsol+SOC": 0.612}}, "added_resistance": {"fOhm_m2": {"r²SCAN": 0.055, "PBEsol": 0.049, "LAK": 0.063, "PBEsol+SOC": 0.051}, "as_percent_of_the_clean": {"r²SCAN": 9.5, "PBEsol": 8.5, "LAK": 10.3, "PBEsol+SOC": 8.3}, "agreement": "Every method has the resistance rise.", "fOhm_m2_on_every_other_k_point": {"r²SCAN": 0.054, "PBEsol": 0.049, "LAK": 0.06, "PBEsol+SOC": 0.053}}, "the_boundary": {"about": "In r²SCAN, against the perfect crystal with as many atoms. An atom is disturbed if its dozen or so nearest neighbours lie, as a root mean square, over 0.27 Å from their places on either side. Those counts, the distances and the holes are of the host's atoms alone. A guest's neighbours reach to 1.25 times its shortest bond to another element, allowing for the atoms' sizes.", "guests": [{"height_over_the_boundary's_plane_A": -1.2, "neighbours_A": [["Ir", 2.01], ["Ir", 2.03], ["Ir", 2.07], ["Ir", 2.08]], "Voronoi_volume_A3": 12.8, "Bader_charge_e": -0.92}], "the_guest_in_the_bulk": {"sort": "in an atom's place", "neighbours_A": [["Ir", 1.98], ["Ir", 1.98], ["Ir", 1.98]], "Voronoi_volume_A3": 13.6, "Bader_charge_e": -0.85}, "farthest_that_a_host_atom_moved_A": 1.61, "with_the_guests": {"repeat's_area_A2": 110.9, "excess_volume_A3_per_A2": 0.45, "disturbed_atoms_per_nm2": 37.0, "thickness_of_their_layer_A": 7.8, "change_in_pairs_within_3.28_A_per_nm2": {"Ir–Ir": -28.9}, "shortest_distances_A": {"Ir–Ir": {"here": 2.43, "in_the_bulk": 2.72}}, "roomiest_hole's_distance_to_its_atoms_A": {"here": 2.36, "in_the_bulk": 1.92}}, "clean": {"repeat's_area_A2": 110.9, "excess_volume_A3_per_A2": 0.33, "disturbed_atoms_per_nm2": 36.1, "thickness_of_their_layer_A": 7.7, "change_in_pairs_within_3.28_A_per_nm2": {"Ir–Ir": -25.3}, "shortest_distances_A": {"Ir–Ir": {"here": 2.49, "in_the_bulk": 2.72}}, "roomiest_hole's_distance_to_its_atoms_A": {"here": 2.28, "in_the_bulk": 1.92}}}, "structure": {"repeat_in_the_plane_A": [[9.8028, 0.0, 0.0], [2.2622, 11.3109, 0.0]], "lower_crystal": {"fills_the_heights_below_A": 0.0, "vectors_A": [[0.7541, 3.7703, 0.0], [-9.0487, 3.7703, 0.0], [-2.6392, 0.5278, 0.3845]], "atoms_A": [["Ir", 2.828, 7.277, -0.192]]}, "atoms_between_A": [["Ir", 9.23, 4.047, 0.168], ["Ir", 8.487, 0.268, 0.177], ["Ir", 9.997, 7.799, 0.212], ["Ir", 5.838, 0.796, 0.539], ["Ir", 6.587, 4.564, 0.545], ["Ir", 7.352, 8.33, 0.572], ["Ir", 3.956, 5.094, 0.957], ["Ir", 3.2, 1.314, 0.976], ["Ir", 4.722, 8.864, 1.0], ["Ir", 0.564, 1.857, 1.323], ["Ir", 1.32, 5.625, 1.333], ["Ir", 2.077, 9.379, 1.356], ["Ir", 7.729, 2.377, 1.671], ["Ir", 9.233, 9.903, 1.713], ["Ir", 8.477, 6.165, 1.729], ["Ir", 5.079, 2.914, 2.117], ["Ir", 6.588, 10.437, 2.146], ["Ir", 5.861, 6.675, 2.154], ["Ir", 2.434, 3.438, 2.479], ["Ir", 3.192, 7.206, 2.527], ["Ir", 3.945, 10.956, 2.538], ["Ir", 8.862, 0.16, 2.834], ["Ir", 9.618, 3.988, 2.847], ["Ir", 10.39, 7.743, 2.891], ["Ir", 6.233, 0.702, 3.208], ["Ir", 6.972, 4.471, 3.21], ["Ir", 7.744, 8.257, 3.302], ["Ir", 4.328, 5.027, 3.644], ["Ir", 5.042, 8.691, 3.67], ["Ir", 3.538, 1.237, 3.697], ["Ir", 0.9, 1.834, 3.941], ["Ir", 1.693, 5.546, 4.061], ["Ir", 2.477, 9.359, 4.091], ["Ir", 8.126, 2.249, 4.306], ["Ir", 8.881, 6.063, 4.39], ["Ir", 9.689, 9.854, 4.493], ["Ir", 5.446, 2.813, 4.789], ["Ir", 7.136, 10.443, 4.818], ["Ir", 6.209, 6.605, 4.909], ["Ir", 2.812, 3.362, 5.12], ["Ir", 3.584, 7.061, 5.256], ["O", 5.29, 9.87, 5.367], ["Ir", 1.636, 0.034, 5.479], ["Ir", 10.008, 3.807, 5.581], ["Ir", 10.806, 7.633, 5.593], ["Ir", 7.455, 4.302, 5.725], ["Ir", 6.593, 0.724, 5.764], ["Ir", 8.192, 8.14, 5.892], ["Ir", 4.619, 4.868, 6.222], ["Ir", 9.249, 1.34, 6.52], ["Ir", 11.775, 9.928, 6.613], ["Ir", 2.047, 5.392, 6.877], ["Ir", 9.227, 5.91, 7.021], ["Ir", 3.213, 1.855, 7.053], ["Ir", 5.905, 10.509, 7.233], ["Ir", 6.185, 7.867, 7.413], ["Ir", 7.023, 2.509, 7.62], ["Ir", 6.585, 5.315, 7.757], ["Ir", 9.681, 11.074, 7.841], ["Ir", 9.955, 8.422, 7.915], ["Ir", 0.954, 3.108, 8.016], ["Ir", 1.31, 0.341, 8.129], ["Ir", 3.947, 8.99, 8.321], ["Ir", 4.197, 6.348, 8.339], ["Ir", 4.704, 3.586, 8.566], ["Ir", 5.114, 0.908, 8.631], ["Ir", 7.735, 9.539, 8.854], ["Ir", 8.564, 4.217, 9.095], ["Ir", 8.087, 6.898, 9.119], ["Ir", 8.911, 1.505, 9.215], ["Ir", 11.537, 10.051, 9.367], ["Ir", 2.063, 7.388, 9.472], ["Ir", 2.417, 4.745, 9.534], ["Ir", 2.821, 2.043, 9.68], ["Ir", 5.477, 10.655, 9.846], ["Ir", 5.797, 7.96, 10.022], ["Ir", 6.61, 2.589, 10.228], ["Ir", 6.205, 5.273, 10.261], ["Ir", 9.249, 11.202, 10.41], ["Ir", 9.639, 8.516, 10.555], ["Ir", 10.004, 5.844, 10.649], ["Ir", 10.386, 3.154, 10.73], ["Ir", 0.945, 0.446, 10.881], ["Ir", 3.591, 9.064, 11.041], ["Ir", 3.951, 6.373, 11.154], ["Ir", 4.314, 3.689, 11.264], ["Ir", 4.712, 1.0, 11.374], ["Ir", 7.348, 9.622, 11.548], ["Ir", 7.728, 6.94, 11.719], ["Ir", 8.114, 4.248, 11.791], ["Ir", 8.489, 1.562, 11.905], ["Ir", 11.131, 10.184, 12.07], ["Ir", 1.715, 7.483, 12.178], ["Ir", 2.082, 4.796, 12.286], ["Ir", 2.454, 2.104, 12.414], ["Ir", 5.087, 10.726, 12.553], ["Ir", 5.47, 8.043, 12.722], ["Ir", 5.839, 5.348, 12.873], ["Ir", 6.217, 2.659, 12.932], ["Ir", 8.863, 11.284, 13.077], ["Ir", 9.242, 8.6, 13.226], ["Ir", 9.626, 5.902, 13.326], ["Ir", 10.001, 3.211, 13.442], ["Ir", 0.575, 0.529, 13.588], ["Ir", 3.216, 9.15, 13.714], ["Ir", 3.588, 6.454, 13.848], ["Ir", 3.965, 3.76, 13.972], ["Ir", 4.344, 1.075, 14.077], ["Ir", 6.982, 9.698, 14.227], ["Ir", 7.349, 7.011, 14.38], ["Ir", 7.737, 4.315, 14.471], ["Ir", 8.108, 1.629, 14.603], ["Ir", 10.752, 10.258, 14.751], ["Ir", 11.132, 7.566, 14.86], ["Ir", 1.705, 4.867, 14.991], ["Ir", 2.086, 2.179, 15.122], ["Ir", 4.722, 10.804, 15.258], ["Ir", 5.096, 8.117, 15.403], ["Ir", 5.465, 5.424, 15.546], ["Ir", 5.852, 2.733, 15.634], ["Ir", 6.228, 0.045, 15.767]], "upper_crystal": {"fills_the_heights_above_A": 15.832, "vectors_A": [[9.8028, 0.0, 0.0], [2.2622, 11.3109, 0.0], [0.377, -2.6895, 0.1282]], "atoms_A": [["Ir", 6.228, 0.045, 15.767]]}}, "notes_on_the_results": {"doubts": ["The host has changed its form, which the added resistance includes. With the guests taken out again, r²SCAN relaxes it to 0.74 eV a repeat above the clean form, where it has 0.635 fΩ m² against the clean form's 0.587."]}, "run_times": ["relaxations of the guest in the boundary's holes, on the learned potential PET-MAD (241 atoms): 737 s on 32 vCPUs (Intel Xeon).", "r²SCAN relaxation of the boundary with its guest, in our DFT code (241 atoms): 1,094 s on 32 vCPUs (AMD EPYC).", "r²SCAN relaxation of the clean boundary, in our DFT code (239 atoms): 13 s on one H200.", "relaxations of the guest in the perfect crystal's holes, on the learned potential PET-MAD (145 atoms): 149 s on 32 vCPUs (AMD EPYC).", "r²SCAN relaxation of the guest in the perfect crystal, in our DFT code, 4 runs (144 to 145 atoms): 18 to 30 s each on one H200.", "r²SCAN single point of the perfect supercell, in our DFT code, 2 runs (144 atoms): 12 to 70 s each on one H200.", "r²SCAN single point of the guest in the perfect crystal, in our DFT code (144 atoms): 111 s on one H200.", "PBEsol relaxation of the bulk, in our DFT code (1 atoms): 6 s on 16 vCPUs (AMD EPYC).", "PBEsol single point of the guest in the perfect crystal, in our DFT code (144 atoms): 69 s on one H200.", "PBEsol single point of the perfect supercell, in our DFT code (144 atoms): 47 s on one H200.", "RPBE relaxation of the bulk, in our DFT code (1 atoms): 9 s on 16 vCPUs (AMD EPYC).", "RPBE single point of the guest in the perfect crystal, in our DFT code (144 atoms): 69 s on one H200.", "RPBE single point of the perfect supercell, in our DFT code (144 atoms): 40 s on one H200.", "r²SCAN single point of the bicrystal with its guests, in our DFT code (241 atoms): 96 s on one H100.", "r²SCAN single points of the grains' perfect crystals, in our DFT code (1 atoms): 13 s on one H200.", "PBEsol single point of the bicrystal with its guests, in our DFT code (241 atoms): 54 s on one H100.", "PBEsol single points of the grains' perfect crystals, in our DFT code (1 atoms): 9 s on one H200.", "RPBE single point of the bicrystal with its guests, in our DFT code (241 atoms): 56 s on one H100.", "RPBE single points of the grains' perfect crystals, in our DFT code (1 atoms): 13 s on one H200.", "r²SCAN single point of the bicrystal, in our DFT code (239 atoms): 85 s on one H200.", "PBEsol single point of the bicrystal, in our DFT code (239 atoms): 45 s on one H200.", "RPBE single point of the bicrystal, in our DFT code (239 atoms): 49 s on one H200.", "r²SCAN transmission in our DFT code, 2 runs (354 to 355 atoms): 8,898 to 9,477 s each on 32 vCPUs (AMD EPYC).", "PBEsol transmission in our DFT code (355 atoms): 13,958 s on 32 vCPUs (Intel Xeon).", "LAK transmission in our DFT code (355 atoms): 21,444 s on 32 vCPUs (Intel Xeon).", "PBEsol+SOC transmission in our DFT code, in which at least one calculation stopped for want of memory, 2 runs: 6 to 841 s each on 32 vCPUs (AMD EPYC, Intel Xeon).", "PBEsol+SOC transmission in our DFT code, 2 runs (354 to 355 atoms): 4,566 to 4,928 s each on one H100.", "r²SCAN transmission in our DFT code (354 atoms): 348 s on one H200.", "PBEsol transmission in our DFT code (354 atoms): 281 s on one H200.", "LAK transmission in our DFT code (354 atoms): 348 s on one H200.", "transmission in our DFT code, with no result as it ran out of memory: 138 s on one H200.", "r²SCAN relaxation of the boundary with its guests taken out again, in our DFT code (239 atoms): 407 s on 32 vCPUs (AMD EPYC)."]}